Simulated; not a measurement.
{"formula": "AuPS2", "space_group": "Pm", "property": "band gap", "method": {"name": "HSE06, without phonons or spin–orbit coupling, but for the values that name the coupling", "program": "dft", "known_error": "In our tests on 150 semiconductors to which it gave 1 to 4 eV, HSE06 missed the measured gap by 0.3 eV on average, and was up to about 1 eV too narrow in ionic ones."}, "notes": ["HSE06's band edges were sought on its k-mesh, at points where the ground state's bands lie at or near their edges, and where its own levels pointed to a narrower gap. So a place that symmetry doesn't fix is usually taken from those bands, and is only rough.", "The change that spin–orbit coupling makes to the gap is from HSE06 made self-consistent with it.", "Coordinates of k are in the reciprocal axes of the conventional cell."], "values": {"band_gap_eV": 1.44, "gap_type": "indirect", "valence_top_at": "near k = (0.46, 0, −0.24)", "conduction_bottom_at": "near k = (0.2, 0, −0.43)", "least_direct_gap_eV": 1.62, "least_direct_gap_at": "near k = (0.26, 0, −0.43)", "band_gap_with_spin_orbit_eV": 1.4, "least_direct_gap_with_spin_orbit_eV": 1.57}, "structure": {"cell": {"a": 5.527, "b": 3.224, "c": 5.314, "beta": 112.23}, "sites": [["Au", "1a", 0, 0, 0], ["P", "1a", 0.3426, 0, 0.866], ["S", "1a", 0.6802, 0, 0.1903], ["S", "1b", 0.3376, 0.5, 0.5914]], "relaxed_in": "r²SCAN+rVV10", "starting_structure": "a calculated one from the Alexandria database"}, "ground_state": {"method": "r²SCAN+rVV10", "program": "dft", "energy_above_hull_meV_per_atom": 23, "band_gap_eV": 0.82, "band_gap_with_spin_orbit_eV": 0.78, "magnetic_order": "none"}, "run_times": {"this_property": ["HSE06 single point with band energies, 2 runs (4 atoms): 8 s (48 k-points, bands at 3 k-points) and 21 s (180 k-points, bands at 9 k-points) on 16 vCPUs (AMD EPYC).", "HSE06+SOC single point with band energies (4 atoms, 48 k-points, bands at 3 k-points): 35 s on 16 vCPUs (AMD EPYC).", "Together these used 17 vCPU-minutes."]}}